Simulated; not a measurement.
{"formula": "K3ThU2O9", "space_group": "P3m1", "property": "refractive index and optical absorption", "method": {"name": "r²SCAN+U by independent particles, moved to HSE06's gap, without excitons, local fields, phonons or spin–orbit coupling", "program": "dft", "known_error": "We have no test on magnets, and in our tests on 54 other crystals with direct gaps over 1.2 eV, it missed the refractive index measured below the gap by 3% on average."}, "notes": ["Spin–orbit coupling, which is left out, splits a partly filled f shell, and may change the gap and this spectrum markedly.", "The onsets share the error of HSE06's gap. We have no test on such magnets, and in our tests on four magnetic dioxides of actinides HSE06 missed the measured gap by 0.3 eV on average.", "The remaining notes are on the crystal's structure and ground state.", "The ground state's moments on uranium are the spins alone, without the orbital moments that spin–orbit coupling brings. The real moments on uranium, and their order, may be quite different, or they may vanish.", "In our tests on UO₂, CeO₂ and CeF₃, the gap in r²SCAN+U was about 1 to 3 eV too narrow (against the measured gaps in Chen and Kaltsoyannis, J. Phys. Chem. C 126, 11426, 2022; Lukens et al., Chemical Science, 2023; and Itoh et al., Journal of Luminescence, 2009).", "With spin–orbit coupling a gap in r²SCAN+U is usually too narrow, so it needn't be nearer the real one than the gap without.", "r²SCAN+U can choose the wrong magnetic order, or give one to a crystal that really has none.", "With a U, an order of the f orbitals can distort a crystal far more than it really does."], "caution": "The crystal's structure or ground state is in some doubt; see the notes after the results.", "values": {"refractive_index_at_long_wavelengths": 1.96, "electronic_permittivity": 3.84, "refractive_index_at_589_nm": 2.01, "birefringence_at_long_wavelengths": 0.002, "birefringence_at_589_nm": 0.002, "abbe_number": 27, "onset_of_direct_absorption_at_1_per_μm_eV": 4.6, "onset_above_band_gap_eV": 1.8, "onset_of_direct_absorption_at_10_per_μm_eV": 4.73, "direct_absorption_at_589_nm_per_μm": 0, "efficiency_of_an_ideal_solar_cell_0.5_μm_thick_by_direct_absorption_percent": 0.2}, "structure": {"cell": {"a": 6.169, "c": 7.564}, "sites": [["K", "1a", 0, 0, 0], ["K", "1b", "1/3", "2/3", 0.3276], ["K", "1c", "2/3", "1/3", 0.6637], ["Th", "1a", 0, 0, 0.4963], ["U", "1b", "1/3", "2/3", 0.8355], ["U", "1c", "2/3", "1/3", 0.1613], ["O", "3d", 0.1756, 0.8244, 0.678], ["O", "3d", 0.4961, 0.5039, 0.9941], ["O", "3d", 0.8273, 0.1727, 0.3217]], "relaxed_in": "r²SCAN+U (U = 1 eV on uranium)", "starting_structure": "a calculated one from the Alexandria database"}, "ground_state": {"method": "r²SCAN+U", "program": "dft", "energy_above_hull_meV_per_atom": 52, "magnetic_order": "ferromagnetic", "kind_of_order_is_decided_in_this_method": false}, "notes_on_the_results": {"notes": ["Every transition is moved up by 1.42 eV, which makes the least direct gap 2.84 eV, as in HSE06. The band gap in HSE06 is 2.81 eV, and without a phonon or the flip of a spin nothing is absorbed between the two.", "The transition across r²SCAN+U's least direct gap, at L, is forbidden or nearly so: its Kane energy 2|p|²/m is under 0.01 eV. No transition at that point up to 3.0 eV higher has a mean Kane energy of 1 eV.", "Direct absorption that is under 1 per μm, but can still matter in a thick piece, begins at the least direct gap of 2.84 eV.", "The polarisations' onsets lie close together: their spread, from where one reaches 1 per μm to where all do, is 0.03 eV.", "Up to 10 eV, the mean ε₂, smoothed by 0.1 eV, has peaks of 3.9 at 6.9 eV, 4.0 at 7.3 eV and 4.9 at 9.1 eV.", "Sunlight (AM1.5G) offers 3.0 mA/cm² above the band gap of 2.81 eV, of which a film 500 nm thick on a mirror, with no reflection at its front, absorbs 0.1. With only the radiative loss of a perfect absorber with that gap, a film's efficiency would be 0.2%. That is as uncertain as the absorption near the edge.", "The shift exceeds the gap that it corrects, so the strength of the absorption near the edge is uncertain. Where that absorption is strong, the index is uncertain too, even at long wavelengths. In a magnet one shift for all transitions is crude, and those within an ion's own shell, which colour many such crystals, are missing. With uranium, spin–orbit coupling could lower the edge by anything from almost nothing to about 1.2 eV, and no value from this spectrum is corrected for that. If p, d or f levels of uranium form a band edge, spin–orbit coupling mixes them, which can brighten a weak or forbidden transition, though not one that parity forbids. r²SCAN+U misplaces the f levels of uranium, so the transitions from or to them are unreliable.", "The remaining notes are on the crystal's structure and ground state.", "The crystal's structure is within 0.1 Å of space group P-3m1.", "The crystal's relaxation began in space group P-3m1 with 15 atoms in the primitive cell, and didn't keep that symmetry.", "The magnetic order is undecided, since the lowest states are too close to rank with confidence."]}, "run_times": {"this_property": ["HSE06 single point with band energies, 2 runs (15 atoms, 36 k-points, bands at 4 k-points, spin-polarised): 2.6 to 4.0 min each on 16 vCPUs (Intel Xeon).", "PBEsol+U single point, 2 runs (15 atoms, 18 k-points, spin-polarised): 33 to 34 s each on 4 vCPUs (Intel Xeon).", "PBEsol+U search for the lowest filling of the orbitals (15 atoms, 18 k-points, spin-polarised, light settings): 3.2 min on 4 vCPUs (Intel Xeon).", "r²SCAN+U single point with independent-particle optics, 2 runs (15 atoms, 144 k-points, spin-polarised): 2.7 min (1 k-point for the optics, 57 empty bands) and 74 min (87 empty bands, k·p interpolation between the k-points) on 4 vCPUs (Intel Xeon).", "Together these used 7.2 vCPU-hours."]}}